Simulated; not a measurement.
{"formula": "Nb2CAs", "space_group": "P6_3/mmc", "property": "Raman spectrum", "method": {"name": "harmonic modes at Γ, from force constants by perturbation theory in r²SCAN", "program": "The DFT code, with our own scripts for the modes and their symmetries", "known_error": "In our tests on 8 metals, half of 23 measured Raman lines were met within 2.1%, but three were 13 to 15% off."}, "notes": ["The lines' areas aren't calculated.", "The k-points can move a metal's low modes far: in our tests a denser mesh raised one by half in one metal, and made a large imaginary one real in another."], "caution": "Some of these results are doubtful; see the notes after them.", "values": {"lines_allowed_by_symmetry": 4, "strongest_line_cm-1": null, "strongest_line_percent_of_area": null, "strongest_line_efficiency_1e-9_per_cm_per_sr": null, "total_efficiency_1e-9_per_cm_per_sr": null, "lines": [{"frequency_cm-1": 132, "symmetry": "E2g", "kinetic_energy_and_motion": "As 65%, Nb 35%"}, {"frequency_cm-1": 194, "symmetry": "E1g", "kinetic_energy_and_motion": "Nb 100%"}, {"frequency_cm-1": 235, "symmetry": "E2g", "kinetic_energy_and_motion": "Nb 65%, As 35%"}, {"frequency_cm-1": 276, "symmetry": "A1g", "kinetic_energy_and_motion": "Nb 100%"}], "optical_modes_by_where_symmetry_allows_them": {"Raman": "A1g + E1g + 2E2g", "infrared": "2A2u + 2E1u", "neither Raman nor infrared": "2B1g + 2B2u + 2E2u"}}, "structure": {"cell": {"a": 3.344, "c": 11.877}, "sites": [["Nb", "4f", "1/3", "2/3", 0.5944], ["C", "2a", 0, 0, 0], ["As", "2c", "1/3", "2/3", 0.25]], "relaxed_in": "r²SCAN", "starting_structure": "a calculated one from the Materials Project"}, "ground_state": {"method": "r²SCAN", "program": "dft", "energy_above_hull_meV_per_atom": 0, "magnetic_order": "none"}, "notes_on_the_results": {"notes": ["In r²SCAN the crystal has no gap, so any laser would be in resonance.", "A separate calculation of its harmonic spectrum, by frozen waves, found no imaginary mode at its own wavevectors."]}, "run_times": {"this_property": ["r²SCAN DFPT Γ-point phonons with their ground state (8 atoms, 1,125 k-points): 4.3 min on 16 vCPUs (AMD EPYC)."]}}